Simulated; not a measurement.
{"formula": "NaLi2AsO4", "space_group": "Pmn2_1", "property": "spontaneous polarisation and its reversal", "method": {"name": "r²SCAN, by the Berry phase along a path from a relaxed non-polar structure, at 0 K", "program": "The DFT code, with our own scripts for that structure, the path, the branch and the barrier", "known_error": "No measurement tests this route's polarisation, but those of 22 ferroelectric phases were typically 28% from the measured ones in our tests."}, "notes": ["The polarisation by this route is the change from the reference, a non-polar structure halfway to the reversed crystal, on the one branch that the Berry phase follows over 10 points of a path from there to the crystal, which are interpolated and not relaxed. It is the charge that this route carries, and one that moves other atoms, or turns whole molecules, can give another size or the opposite sign.", "The reference was relaxed with its symmetry held, and is given with its own axes, origin and order of sites.", "The reference is the top of the path. Another route could be easier.", "Of five far references that were found, DFT was given only the two that a learned potential, PET-OMat, chose after relaxing each itself. No value here is the potential's.", "References were sought only in the crystal's primitive cell. An antipolar order that needs a larger cell wasn't tried, and could lie far lower, even below the crystal.", "The remaining notes are on the crystal's structure and ground state.", "The gap in r²SCAN is typically 20 to 30% too narrow, by our tests."], "caution": "Some of these results are doubtful; see the notes after them.", "structure": {"cell": {"a": 6.999, "b": 5.174, "c": 5.025}, "sites": [["Na", "2a", 0, 0.2149, 0], ["Li", "4b", 0.2497, 0.3209, 0.4847], ["As", "2a", 0, 0.8105, 0.4751], ["O", "2a", 0, 0.1332, 0.5384], ["O", "2a", 0, 0.7691, 0.1399], ["O", "4b", 0.1977, 0.6722, 0.6044]], "relaxed_in": "r²SCAN", "starting_structure": "a calculated one from the Materials Project"}, "values": {"spontaneous_polarisation_μC_per_cm2": null, "switching_barrier_upper_bound_meV_per_atom": 107, "polar_well_depth_upper_bound_meV_per_atom": 107, "ideal_switching_field_upper_bound_MV_per_cm": null, "polarisation_by_this_route_μC_per_cm2": 5.8, "its_components_along_the_axes_μC_per_cm2": {"c": 5.8}, "quanta_between_branches_μC_per_cm2": {"c": 44.2}, "shifts_along_the_polarisation_Å": {"Na": 0.14, "Li": 0.07, "As": 0.02, "O1": 0.33, "O2": -0.43, "O3": 0.05}, "reference_band_gap_eV": 4.51, "reference_energy_above_the_crystal_meV_per_atom": 107, "reference_structure": {"space_group": "P2_1/m", "cell": {"a": 5.414, "b": 5.51, "c": 6.157, "beta": 90.29}, "sites": [["Na", "2e", 0.1059, 0.25, 0.1654], ["Li", "2e", 0.6384, 0.25, 0.939], ["Li", "2e", 0.6543, 0.25, 0.4133], ["As", "2e", 0.1745, 0.25, 0.7022], ["O", "2e", 0.3187, 0.25, 0.4649], ["O", "2e", 0.8635, 0.25, 0.6829], ["O", "4f", 0.2662, 0.0037, 0.8494]]}}, "ground_state": {"method": "r²SCAN", "program": "dft", "energy_above_hull_meV_per_atom": 0, "magnetic_order": "none"}, "notes_on_the_results": {"notes": ["The polarisation is given as this route's and not as the crystal's, since another route gives a much larger one, and a strong field might favour that. On this route the covalently bonded groups keep their own atoms, while on that one they exchange atoms.", "The shifts of the crystal's sites run from the reference to the crystal, and are measured from the mean of the O atoms. The largest shift in any direction is 0.95 Å, of O.", "No switching field is given, since on these unrelaxed paths it comes out higher for this route than for the one on which the groups exchange atoms.", "The path has a gap at every point that was calculated.", "Another reference, in space group Pmmn, lies 158 meV per atom above the crystal. Its unrelaxed path's barrier is 158 meV per atom. By that route the polarisation would be 82.7 μC/cm² along −c, since other atoms end in other places, and so more or less charge is carried across the crystal.", "Another reference, in space group I4/mmm, lies 367 meV per atom above the crystal. Its unrelaxed path's barrier is 367 meV per atom. By that route the polarisation would be 82.7 μC/cm² along −c, since other atoms end in other places, and so more or less charge is carried across the crystal.", "The search went on to far references, which take a large shear, or a shift of over 1.2 Å for some atom or 0.56 Å as a root mean square. Their paths' values are printed only for comparison, since a real crystal may well not switch by so long a route.", "A far one, in space group Pmna, lies 479 meV per atom above the crystal. Its unrelaxed path's barrier is 479 meV per atom, and it carries 50.0 μC/cm².", "References in which each separate covalent group keeps its own atoms were tried too."]}, "run_times": {"this_property": ["r²SCAN relaxation, 10 runs (16 atoms): from 8 s (64 k-points, 2 steps) to 51 s (48 k-points, 20 steps) on 4 vCPUs, summing to 3.8 min.", "r²SCAN single point, 6 runs: from 7 s (8 atoms, 600 k-points) to 31 s (16 atoms, 192 k-points) on 4 vCPUs, summing to 99 s.", "r²SCAN single point with band energies, 8 runs: from 5 s (8 atoms, 128 k-points, bands at 7 k-points) to 72 s (16 atoms, 54 k-points, bands at 127 k-points) on 4 vCPUs, summing to 2.4 min.", "r²SCAN single point with band energies, 2 runs (16 atoms): 7 s (54 k-points, bands at 92 k-points) and 8 s (48 k-points, bands at 88 k-points) on 16 vCPUs (AMD EPYC).", "r²SCAN single point with Berry-phase polarisation, 35 runs (16 atoms): from 27 s (140 k-points) to 2.3 min (320 k-points) on 4 vCPUs, summing to 34 min.", "The learned potential PET-OMat, screening of polarisation-switching paths (16 atoms, 5 paths): 29 s on 4 vCPUs (Intel Xeon).", "Together these used 2.9 vCPU-hours."]}}